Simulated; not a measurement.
{"material": "amorphous Be₀.₅Lu₀.₅O₀.₇₆N₀.₃₃ on Si", "family": "amorphous insulators on silicon, germanium and other cubic channels", "design": {"channel": "Si", "host": "Be", "guest": "Lu", "share": 0.5, "nitrogen": 0.3}, "what": "one periodic stack of amorphous Be₀.₅Lu₀.₅O₀.₇₆N₀.₃₃ and Si(001), with two interfaces", "formula": "Be33Lu33N25O61Si88", "method": "A stack is periodic, with two abrupt interfaces on Si(001), and has no native oxide, interlayer, hydrogen or fixed charge. The insulator has just enough extra anions to take the electrons of the faces' cut bonds. The insulator was melted and quenched between the faces by the learned potential PET-MAD, with every mass set to 25 u, under restraints that keep the channel whole, its back bonds free of anions, the anions apart and the film unpolarised. Then r²SCAN relaxed it for up to about eight steps at one k-point, with the channel's inner planes held, and lined up the two sides by the potentials at their atoms. The insulator's edges are medians over 6 cells of the glass alone, which PET-MAD quenched and r²SCAN relaxed. They are from PBE0 with 1/ε∞ of exact exchange, in one snapshot of PET-MAD's zero-point and 300 K vibrations. The channel's edges are HSE06's at r²SCAN's lattice, with the valence edge raised as spin–orbit coupling raises r²SCAN's. The code is our DFT code, but for the channel's lattice and spin–orbit shift and the glass's ε∞, which are VASP's.", "check_against_measurements": {"summary": "This method failed its check, against internal photoemission from one group on 12 channels and photoemission from seven groups on silicon. Between channels, a change in the insulator's conduction edge over the channel's valence edge was 0.68 eV off (root mean square), where 0.5 was allowed and predicting no change gives 0.70. A change of insulator was 0.69 eV off for electrons, against 0.64, and 0.87 for holes, against 0.92. Without silica, both were about twice as far off as predicting no change. Against internal photoemission, the conduction edges of insulators other than silica lay 0.5 eV too low on silicon, on average, and 0.5 eV too high on germanium. Barriers for holes were 0.7 eV too high on average, and Al₂O₃'s and HfO₂'s on silicon 0.9 to 2.3 eV too high. Nine of the alloy channels weren't compared, SiGe among them. The channel's gap, which the barrier for electrons subtracts, is unchecked, as are the density, the permittivity and the bonds.", "properties": {}}, "caveats": ["The potential feels no long-range field, and it sets where the ions near the interface end up, and so the interface's dipole. Melting eight pairs again in r²SCAN moved their mean barriers by up to 0.7 eV, and the standard errors leave that out.", "A stack has a gap if r²SCAN gives it over 0.3 eV at its one k-point. The others are averaged in, and the mean is unsound if they are the majority.", "By our own rule, a cell is partly crystallised if its cations' strongest Bragg peak is over half a perfect crystal's. Glassy ones have 0.15 to 0.4 of it, and some lie between.", "The hybrid's gaps of these glasses can miss those of real films by about 2 eV either way. Silica's is 9.9 eV against a measured 8.9 (Afanas'ev and Stesmans, 2000)."], "against_photoemission": "This very pair wasn't compared. In the check's LaLuO₃ on Si, the insulator's conduction edge over the channel's valence edge is 0.12 eV below one group's measured value, and the barrier for holes is 0.21 eV above what follows from that group's gap of the insulator. In the check's Lu₂O₃ on Si, the insulator's conduction edge over the channel's valence edge is 0.32 eV below one group's measured value, and the barrier for holes is 0.57 eV above what follows from that group's gap of the insulator. Nitrogen moves the valence edge, and this design may miss by another amount.", "this_stack": {"electron_barrier_ev": 2.127, "hole_barrier_ev": 1.243, "r2scan_gap_at_one_k_point_ev": 0.076}, "mean_of_all_stacks": {"electron_barrier_ev": 1.691, "hole_barrier_ev": 1.682, "percent_with_a_gap": 50.0}, "partly_crystallised": false, "strongest_bragg_peak_of_the_cations": 0.218, "mean_atom_of_the_channel_faces": {"bonds_to_insulator_anions": 1.875, "bonds_to_insulator_cations": 0.0, "bonds_along_the_face": 0.125, "share_with_under_four_bonds": 0.0}, "largest_force_left_ev_angstrom": 0.327, "quench_ps": 14.1, "structure_from_learned_potential": {"lattice_angstrom": [[10.88, 0.0, 0.0], [0.0, 10.88, 0.0], [0.0, 0.0, 30.537]], "sites_fractional": [["Si", 0.9933, 0.02, 0.4381], ["Si", 0.2267, 0.1933, 0.4568], ["Si", 0.981, 0.467, 0.4501], ["Si", 0.2484, 0.7774, 0.4387], ["Si", 0.4671, 0.9537, 0.4487], ["Si", 0.7522, 0.2693, 0.4552], ["Si", 0.4985, 0.5106, 0.451], ["Si", 0.7175, 0.7221, 0.4487], ["Si", 0.1282, 0.3595, 0.4079], ["Si", 0.3723, 0.1122, 0.4059], ["Si", 0.1125, 0.8834, 0.3949], ["Si", 0.3654, 0.6226, 0.4027], ["Si", 0.6173, 0.3753, 0.406], ["Si", 0.8541, 0.1372, 0.4007], ["Si", 0.6146, 0.8618, 0.4019], ["Si", 0.8708, 0.6156, 0.4057], ["Si", 0.9982, 0.2487, 0.358], ["Si", 0.2495, 0.0029, 0.3552], ["Si", 0.9915, 0.7426, 0.3569], ["Si", 0.245, 0.4919, 0.3591], ["Si", 0.4961, 0.2466, 0.3602], ["Si", 0.7422, 0.995, 0.3579], ["Si", 0.4925, 0.7424, 0.356], ["Si", 0.7454, 0.4959, 0.3585], ["Si", 0.125, 0.125, 0.3117], ["Si", 0.375, 0.375, 0.3117], ["Si", 0.125, 0.625, 0.3117], ["Si", 0.375, 0.875, 0.3117], ["Si", 0.625, 0.125, 0.3117], ["Si", 0.875, 0.375, 0.3117], ["Si", 0.625, 0.625, 0.3117], ["Si", 0.875, 0.875, 0.3117], ["Si", 0.0, 0.0, 0.2672], ["Si", 0.25, 0.25, 0.2672], ["Si", 0.0, 0.5, 0.2672], ["Si", 0.25, 0.75, 0.2672], ["Si", 0.5, 0.0, 0.2672], ["Si", 0.75, 0.25, 0.2672], ["Si", 0.5, 0.5, 0.2672], ["Si", 0.75, 0.75, 0.2672], ["Si", 0.125, 0.375, 0.2227], ["Si", 0.375, 0.125, 0.2227], ["Si", 0.125, 0.875, 0.2227], ["Si", 0.375, 0.625, 0.2227], ["Si", 0.625, 0.375, 0.2227], ["Si", 0.875, 0.125, 0.2227], ["Si", 0.625, 0.875, 0.2227], ["Si", 0.875, 0.625, 0.2227], ["Si", 0.0, 0.25, 0.1781], ["Si", 0.25, 0.0, 0.1781], ["Si", 0.0, 0.75, 0.1781], ["Si", 0.25, 0.5, 0.1781], ["Si", 0.5, 0.25, 0.1781], ["Si", 0.75, 0.0, 0.1781], ["Si", 0.5, 0.75, 0.1781], ["Si", 0.75, 0.5, 0.1781], ["Si", 0.125, 0.125, 0.1336], ["Si", 0.375, 0.375, 0.1336], ["Si", 0.125, 0.625, 0.1336], ["Si", 0.375, 0.875, 0.1336], ["Si", 0.625, 0.125, 0.1336], ["Si", 0.875, 0.375, 0.1336], ["Si", 0.625, 0.625, 0.1336], ["Si", 0.875, 0.875, 0.1336], ["Si", 0.0017, 0.9964, 0.0897], ["Si", 0.2543, 0.2535, 0.0897], ["Si", 0.002, 0.4963, 0.0885], ["Si", 0.2528, 0.7523, 0.0886], ["Si", 0.4967, 0.0023, 0.0898], ["Si", 0.7557, 0.2503, 0.0879], ["Si", 0.4992, 0.4994, 0.0877], ["Si", 0.7552, 0.7483, 0.0911], ["Si", 0.1333, 0.3761, 0.0437], ["Si", 0.3852, 0.1383, 0.0443], ["Si", 0.1276, 0.8769, 0.044], ["Si", 0.3805, 0.6335, 0.0431], ["Si", 0.6326, 0.3797, 0.0437], ["Si", 0.889, 0.1257, 0.0439], ["Si", 0.628, 0.8746, 0.0502], ["Si", 0.8827, 0.6303, 0.046], ["Si", 0.055, 0.209, 0.0019], ["Si", 0.2175, 0.0477, 0.0087], ["Si", 0.0284, 0.7258, 0.9988], ["Si", 0.237, 0.5271, 0.0], ["Si", 0.5466, 0.2304, 0.9964], ["Si", 0.7411, 0.0081, 0.0069], ["Si", 0.5315, 0.7424, 0.9999], ["Si", 0.7383, 0.5301, 0.0018], ["O", 0.3024, 0.1495, 0.8104], ["O", 0.588, 0.7546, 0.7517], ["Be", 0.4472, 0.5519, 0.6894], ["O", 0.2554, 0.384, 0.794], ["O", 0.1512, 0.4394, 0.7025], ["O", 0.8732, 0.3647, 0.4672], ["N", 0.4066, 0.9237, 0.7546], ["Lu", 0.741, 0.7014, 0.7911], ["Be", 0.0078, 0.1484, 0.8441], ["O", 0.754, 0.4697, 0.66], ["N", 0.3808, 0.6518, 0.7916], ["O", 0.3785, 0.4695, 0.65], ["Lu", 0.0705, 0.4202, 0.8329], ["O", 0.9256, 0.9734, 0.484], ["O", 0.273, 0.014, 0.9597], ["Lu", 0.3214, 0.3474, 0.7064], ["Lu", 0.4986, 0.1646, 0.6293], ["Be", 0.492, 0.5589, 0.7724], ["O", 0.9166, 0.7126, 0.6706], ["N", 0.3921, 0.0602, 0.577], ["Be", 0.0921, 0.4129, 0.6573], ["N", 0.4821, 0.3245, 0.5809], ["O", 0.8569, 0.0779, 0.5619], ["O", 0.7803, 0.9284, 0.9642], ["O", 0.8714, 0.461, 0.8142], ["O", 0.138, 0.8442, 0.8891], ["Lu", 0.5623, 0.7944, 0.6196], ["Be", 0.8529, 0.8029, 0.8584], ["Be", 0.177, 0.8245, 0.7021], ["Be", 0.4415, 0.7764, 0.7644], ["N", 0.5108, 0.2732, 0.9443], ["Lu", 0.4857, 0.6546, 0.8524], ["O", 0.5357, 0.0069, 0.4927], ["O", 0.3201, 0.0577, 0.8812], ["N", 0.1325, 0.6244, 0.9781], ["N", 0.0474, 0.5121, 0.4998], ["Lu", 0.3288, 0.3238, 0.8566], ["O", 0.7045, 0.859, 0.6711], ["O", 0.9334, 0.7189, 0.5722], ["Be", 0.9497, 0.4321, 0.532], ["Lu", 0.7896, 0.2676, 0.5603], ["Lu", 0.7026, 0.6255, 0.5385], ["Be", 0.5759, 0.2033, 0.7411], ["O", 0.0068, 0.3036, 0.5504], ["N", 0.8185, 0.4674, 0.5553], ["Lu", 0.8323, 0.1045, 0.7681], ["Be", 0.0496, 0.715, 0.7905], ["O", 0.7118, 0.7515, 0.8603], ["Be", 0.3729, 0.3358, 0.948], ["N", 0.1058, 0.9003, 0.5509], ["O", 0.8346, 0.5835, 0.7421], ["Be", 0.1248, 0.2584, 0.9141], ["O", 0.2181, 0.3854, 0.5909], ["O", 0.0987, 0.1089, 0.4631], ["N", 0.6892, 0.2108, 0.502], ["Be", 0.8981, 0.5759, 0.8452], ["Be", 0.0356, 0.9215, 0.8671], ["O", 0.0276, 0.293, 0.6436], ["Lu", 0.7241, 0.9817, 0.5168], ["Lu", 0.887, 0.5653, 0.6126], ["O", 0.4586, 0.9733, 0.6611], ["Lu", 0.3249, 0.8647, 0.9102], ["Be", 0.3964, 0.586, 0.5292], ["Lu", 0.1817, 0.997, 0.7642], ["O", 0.4502, 0.481, 0.7326], ["O", 0.1825, 0.7287, 0.6656], ["O", 0.7881, 0.9007, 0.7647], ["Be", 0.4901, 0.436, 0.5455], ["Lu", 0.717, 0.3052, 0.8273], ["N", 0.1201, 0.2389, 0.8617], ["O", 0.1435, 0.7333, 0.4762], ["N", 0.9769, 0.975, 0.6472], ["O", 0.9687, 0.7803, 0.9535], ["O", 0.0724, 0.539, 0.6343], ["Be", 0.2076, 0.1074, 0.8492], ["N", 0.0858, 0.8014, 0.7454], ["Lu", 0.2869, 0.8426, 0.5366], ["Lu", 0.477, 0.1828, 0.5218], ["Lu", 0.7542, 0.2843, 0.6833], ["N", 0.5273, 0.6474, 0.6666], ["Lu", 0.0956, 0.6579, 0.9045], ["Be", 0.7983, 0.0604, 0.869], ["Be", 0.3701, 0.9523, 0.7029], ["Be", 0.0933, 0.2859, 0.5945], ["Be", 0.2465, 0.2447, 0.7785], ["O", 0.0909, 0.0223, 0.8333], ["O", 0.3232, 0.4658, 0.9607], ["O", 0.4992, 0.8211, 0.9559], ["Be", 0.3228, 0.5322, 0.9092], ["O", 0.7092, 0.6601, 0.6087], ["O", 0.8103, 0.4737, 0.9618], ["N", 0.2706, 0.2031, 0.5115], ["N", 0.9424, 0.7127, 0.8303], ["Lu", 0.6435, 0.8856, 0.9064], ["O", 0.6596, 0.9314, 0.5804], ["O", 0.1494, 0.1473, 0.5919], ["Be", 0.8339, 0.4563, 0.7647], ["O", 0.201, 0.483, 0.8806], ["O", 0.7017, 0.4069, 0.8886], ["N", 0.5111, 0.5827, 0.5623], ["O", 0.0082, 0.0612, 0.737], ["O", 0.9397, 0.5183, 0.8893], ["N", 0.6464, 0.0679, 0.8839], ["N", 0.2579, 0.6226, 0.5418], ["N", 0.7658, 0.7812, 0.4973], ["Be", 0.8927, 0.8885, 0.9351], ["Be", 0.2611, 0.5673, 0.787], ["O", 0.0329, 0.238, 0.9506], ["Be", 0.2694, 0.1325, 0.5648], ["N", 0.6158, 0.1244, 0.7794], ["O", 0.3603, 0.8155, 0.6024], ["O", 0.2286, 0.9574, 0.6936], ["Be", 0.5689, 0.1826, 0.9008], ["Lu", 0.1112, 0.1168, 0.6664], ["O", 0.2213, 0.191, 0.7341], ["Lu", 0.0556, 0.6154, 0.7075], ["Lu", 0.0376, 0.0838, 0.5367], ["Lu", 0.7872, 0.0136, 0.6269], ["N", 0.3523, 0.8619, 0.4677], ["O", 0.2697, 0.254, 0.9287], ["N", 0.8629, 0.1655, 0.8372], ["Be", 0.3814, 0.9538, 0.6136], ["O", 0.6409, 0.1137, 0.9933], ["Lu", 0.4834, 0.0444, 0.8266], ["O", 0.5219, 0.2647, 0.86], ["Lu", 0.2215, 0.4009, 0.5221], ["O", 0.6158, 0.609, 0.4673], ["O", 0.3256, 0.2373, 0.6493], ["O", 0.4457, 0.4738, 0.8875], ["O", 0.1199, 0.5841, 0.7871], ["N", 0.8855, 0.9302, 0.8845], ["Lu", 0.267, 0.6065, 0.6153], ["Lu", 0.7202, 0.6616, 0.6875], ["O", 0.7674, 0.0853, 0.6988], ["O", 0.4776, 0.8592, 0.8638], ["O", 0.7933, 0.3214, 0.7531], ["Be", 0.5603, 0.3836, 0.897], ["Be", 0.1506, 0.6195, 0.5058], ["Lu", 0.919, 0.8939, 0.7093], ["Lu", 0.9724, 0.7911, 0.5102], ["Lu", 0.6148, 0.9431, 0.7277], ["Be", 0.8175, 0.4604, 0.9124], ["O", 0.634, 0.6349, 0.9878], ["O", 0.6041, 0.5495, 0.8053], ["O", 0.556, 0.2542, 0.697], ["O", 0.3204, 0.6727, 0.9031], ["Be", 0.2982, 0.1143, 0.9256], ["N", 0.4224, 0.4551, 0.497], ["Lu", 0.5786, 0.4951, 0.6212], ["Be", 0.3438, 0.3472, 0.614], ["Lu", 0.0492, 0.8211, 0.6144], ["O", 0.705, 0.2032, 0.6206]]}, "structure_after_r2scan": {"lattice_angstrom": [[10.88, 0.0, 0.0], [0.0, 10.88, 0.0], [0.0, 0.0, 30.537]], "sites_fractional": [["Si", 0.9962, 0.018, 0.4368], ["Si", 0.2257, 0.1984, 0.4567], ["Si", 0.9816, 0.4668, 0.4502], ["Si", 0.2482, 0.7744, 0.4375], ["Si", 0.4669, 0.9538, 0.4476], ["Si", 0.7524, 0.2678, 0.4532], ["Si", 0.4967, 0.5095, 0.4504], ["Si", 0.7143, 0.7201, 0.4468], ["Si", 0.1283, 0.3602, 0.4066], ["Si", 0.3717, 0.1146, 0.4049], ["Si", 0.1128, 0.8814, 0.3934], ["Si", 0.3662, 0.6209, 0.4013], ["Si", 0.6159, 0.3746, 0.4046], ["Si", 0.8555, 0.135, 0.3993], ["Si", 0.6142, 0.8626, 0.4], ["Si", 0.8706, 0.615, 0.4044], ["Si", 0.9984, 0.2488, 0.3576], ["Si", 0.25, 0.0028, 0.3552], ["Si", 0.9905, 0.7415, 0.3565], ["Si", 0.2444, 0.4915, 0.3585], ["Si", 0.4959, 0.246, 0.3594], ["Si", 0.7424, 0.9946, 0.3573], ["Si", 0.4918, 0.7419, 0.3556], ["Si", 0.745, 0.4948, 0.3581], ["Si", 0.125, 0.125, 0.3117], ["Si", 0.375, 0.375, 0.3117], ["Si", 0.125, 0.625, 0.3117], ["Si", 0.375, 0.875, 0.3117], ["Si", 0.625, 0.125, 0.3117], ["Si", 0.875, 0.375, 0.3117], ["Si", 0.625, 0.625, 0.3117], ["Si", 0.875, 0.875, 0.3117], ["Si", 0.0, 0.0, 0.2672], ["Si", 0.25, 0.25, 0.2672], ["Si", 0.0, 0.5, 0.2672], ["Si", 0.25, 0.75, 0.2672], ["Si", 0.5, 0.0, 0.2672], ["Si", 0.75, 0.25, 0.2672], ["Si", 0.5, 0.5, 0.2672], ["Si", 0.75, 0.75, 0.2672], ["Si", 0.125, 0.375, 0.2227], ["Si", 0.375, 0.125, 0.2227], ["Si", 0.125, 0.875, 0.2227], ["Si", 0.375, 0.625, 0.2227], ["Si", 0.625, 0.375, 0.2227], ["Si", 0.875, 0.125, 0.2227], ["Si", 0.625, 0.875, 0.2227], ["Si", 0.875, 0.625, 0.2227], ["Si", 0.0, 0.25, 0.1781], ["Si", 0.25, 0.0, 0.1781], ["Si", 0.0, 0.75, 0.1781], ["Si", 0.25, 0.5, 0.1781], ["Si", 0.5, 0.25, 0.1781], ["Si", 0.75, 0.0, 0.1781], ["Si", 0.5, 0.75, 0.1781], ["Si", 0.75, 0.5, 0.1781], ["Si", 0.125, 0.125, 0.1336], ["Si", 0.375, 0.375, 0.1336], ["Si", 0.125, 0.625, 0.1336], ["Si", 0.375, 0.875, 0.1336], ["Si", 0.625, 0.125, 0.1336], ["Si", 0.875, 0.375, 0.1336], ["Si", 0.625, 0.625, 0.1336], ["Si", 0.875, 0.875, 0.1336], ["Si", 0.0, 0.9964, 0.0894], ["Si", 0.2549, 0.2533, 0.089], ["Si", 0.0017, 0.4962, 0.0879], ["Si", 0.253, 0.7509, 0.0882], ["Si", 0.4972, 0.0021, 0.0892], ["Si", 0.7548, 0.2504, 0.0874], ["Si", 0.5, 0.499, 0.0871], ["Si", 0.7545, 0.7486, 0.0904], ["Si", 0.132, 0.3744, 0.0425], ["Si", 0.3845, 0.1366, 0.0428], ["Si", 0.1252, 0.8747, 0.0439], ["Si", 0.3803, 0.6322, 0.0418], ["Si", 0.6328, 0.3789, 0.042], ["Si", 0.8868, 0.1255, 0.043], ["Si", 0.627, 0.8744, 0.0487], ["Si", 0.8811, 0.629, 0.0448], ["Si", 0.0542, 0.2057, 0.0012], ["Si", 0.2149, 0.0446, 0.0086], ["Si", 0.028, 0.7231, 0.9977], ["Si", 0.2374, 0.5244, 0.9985], ["Si", 0.5464, 0.23, 0.9939], ["Si", 0.7389, 0.0089, 0.0052], ["Si", 0.5306, 0.7423, 0.9982], ["Si", 0.737, 0.531, 0.9994], ["O", 0.2915, 0.123, 0.8072], ["O", 0.5853, 0.7564, 0.7442], ["Be", 0.4401, 0.5473, 0.6891], ["O", 0.2462, 0.3546, 0.7894], ["O", 0.1438, 0.4293, 0.697], ["O", 0.8731, 0.363, 0.4622], ["N", 0.4075, 0.929, 0.7514], ["Lu", 0.7321, 0.7052, 0.7896], ["Be", 0.0094, 0.1365, 0.8434], ["O", 0.7415, 0.4683, 0.6575], ["N", 0.3827, 0.6731, 0.7912], ["O", 0.3755, 0.4618, 0.6513], ["Lu", 0.0692, 0.4082, 0.8289], ["O", 0.9291, 0.9671, 0.4812], ["O", 0.2637, 0.007, 0.9589], ["Lu", 0.3099, 0.3475, 0.7123], ["Lu", 0.5003, 0.1715, 0.6337], ["Be", 0.4833, 0.5688, 0.7727], ["O", 0.9052, 0.704, 0.6703], ["N", 0.3885, 0.0578, 0.575], ["Be", 0.0946, 0.4094, 0.6488], ["N", 0.4663, 0.3251, 0.5802], ["O", 0.8602, 0.0765, 0.5582], ["O", 0.7798, 0.9292, 0.9626], ["O", 0.8754, 0.4468, 0.8089], ["O", 0.1346, 0.8281, 0.8853], ["Lu", 0.567, 0.8046, 0.6192], ["Be", 0.8453, 0.7928, 0.8575], ["Be", 0.1753, 0.819, 0.6991], ["Be", 0.446, 0.7859, 0.7615], ["N", 0.5104, 0.2764, 0.9417], ["Lu", 0.4887, 0.6589, 0.8539], ["O", 0.5365, 0.007, 0.4906], ["O", 0.3108, 0.0488, 0.8809], ["N", 0.1318, 0.6214, 0.9769], ["N", 0.0483, 0.5105, 0.4994], ["Lu", 0.323, 0.316, 0.8539], ["O", 0.7021, 0.8615, 0.668], ["O", 0.918, 0.7163, 0.5692], ["Be", 0.9521, 0.4344, 0.5336], ["Lu", 0.7924, 0.2666, 0.5576], ["Lu", 0.7032, 0.6303, 0.5393], ["Be", 0.6221, 0.2278, 0.7403], ["O", 0.0098, 0.3042, 0.549], ["N", 0.8171, 0.4675, 0.5525], ["Lu", 0.8359, 0.0942, 0.7664], ["Be", 0.0355, 0.7101, 0.7877], ["O", 0.7009, 0.7531, 0.8595], ["Be", 0.3675, 0.3303, 0.947], ["N", 0.1055, 0.89, 0.5479], ["O", 0.8049, 0.5731, 0.7409], ["Be", 0.1226, 0.2513, 0.9129], ["O", 0.1991, 0.3729, 0.5997], ["O", 0.1005, 0.1088, 0.4606], ["N", 0.6898, 0.2084, 0.499], ["Be", 0.8936, 0.5636, 0.8394], ["Be", 0.0329, 0.9097, 0.8656], ["O", 0.0055, 0.2863, 0.6423], ["Lu", 0.7264, 0.9811, 0.5145], ["Lu", 0.8756, 0.5627, 0.6136], ["O", 0.4588, 0.9781, 0.659], ["Lu", 0.3207, 0.8596, 0.9094], ["Be", 0.395, 0.5836, 0.5276], ["Lu", 0.1818, 0.9831, 0.7636], ["O", 0.4443, 0.488, 0.7334], ["O", 0.1817, 0.7236, 0.6621], ["O", 0.7837, 0.8985, 0.761], ["Be", 0.485, 0.4341, 0.5441], ["Lu", 0.7029, 0.2658, 0.8316], ["N", 0.1195, 0.228, 0.8603], ["O", 0.1452, 0.7224, 0.4729], ["N", 0.9787, 0.9644, 0.6439], ["O", 0.9668, 0.7743, 0.9522], ["O", 0.0566, 0.5388, 0.6323], ["Be", 0.2032, 0.0942, 0.8485], ["N", 0.0849, 0.7921, 0.7419], ["Lu", 0.2906, 0.8456, 0.5363], ["Lu", 0.4713, 0.1801, 0.5241], ["Lu", 0.7773, 0.2826, 0.6771], ["N", 0.5012, 0.65, 0.6607], ["Lu", 0.0929, 0.6446, 0.9038], ["Be", 0.8069, 0.0523, 0.868], ["Be", 0.3689, 0.9544, 0.701], ["Be", 0.0797, 0.2735, 0.596], ["Be", 0.2377, 0.2193, 0.7769], ["O", 0.0866, 0.0095, 0.8319], ["O", 0.3187, 0.4618, 0.9582], ["O", 0.4964, 0.8198, 0.954], ["Be", 0.3219, 0.5254, 0.9063], ["O", 0.6991, 0.6599, 0.6086], ["O", 0.8056, 0.4777, 0.9579], ["N", 0.2668, 0.2071, 0.5106], ["N", 0.9239, 0.7051, 0.8244], ["Lu", 0.6424, 0.8943, 0.9049], ["O", 0.6633, 0.9293, 0.5763], ["O", 0.1437, 0.1404, 0.5918], ["Be", 0.8063, 0.4471, 0.7646], ["O", 0.1996, 0.4767, 0.8775], ["O", 0.6948, 0.397, 0.8871], ["N", 0.5096, 0.579, 0.5598], ["O", 0.0093, 0.0509, 0.7335], ["O", 0.9344, 0.5125, 0.8847], ["N", 0.6571, 0.0784, 0.8805], ["N", 0.259, 0.6218, 0.5426], ["N", 0.7649, 0.7812, 0.4937], ["Be", 0.8904, 0.8822, 0.9343], ["Be", 0.2498, 0.6287, 0.7885], ["O", 0.0311, 0.2315, 0.9496], ["Be", 0.2664, 0.1327, 0.5676], ["N", 0.6198, 0.1205, 0.7762], ["O", 0.3656, 0.8211, 0.601], ["O", 0.2289, 0.9498, 0.69], ["Be", 0.5609, 0.1793, 0.8984], ["Lu", 0.1076, 0.1109, 0.6697], ["O", 0.2128, 0.1759, 0.7313], ["Lu", 0.0541, 0.6061, 0.7031], ["Lu", 0.0409, 0.0751, 0.5359], ["Lu", 0.791, 0.0123, 0.6252], ["N", 0.351, 0.8621, 0.4649], ["O", 0.2675, 0.2473, 0.9273], ["N", 0.8675, 0.1531, 0.8341], ["Be", 0.3816, 0.9593, 0.6139], ["O", 0.6386, 0.1118, 0.9885], ["Lu", 0.4777, 0.0433, 0.8222], ["O", 0.5011, 0.2356, 0.8549], ["Lu", 0.2146, 0.3992, 0.5317], ["O", 0.6132, 0.6088, 0.4638], ["O", 0.324, 0.2323, 0.6535], ["O", 0.4456, 0.4659, 0.8853], ["O", 0.1195, 0.5863, 0.787], ["N", 0.8839, 0.9196, 0.883], ["Lu", 0.3092, 0.632, 0.6181], ["Lu", 0.7026, 0.6611, 0.6882], ["O", 0.7773, 0.0844, 0.6943], ["O", 0.4754, 0.8646, 0.8633], ["O", 0.7605, 0.3108, 0.7498], ["Be", 0.5595, 0.3903, 0.9036], ["Be", 0.1558, 0.6155, 0.5056], ["Lu", 0.9158, 0.8848, 0.7069], ["Lu", 0.9715, 0.7805, 0.5082], ["Lu", 0.6116, 0.9546, 0.7257], ["Be", 0.8131, 0.4557, 0.9089], ["O", 0.631, 0.634, 0.9848], ["O", 0.5956, 0.5611, 0.8041], ["O", 0.576, 0.2518, 0.6938], ["O", 0.3215, 0.6663, 0.9007], ["Be", 0.289, 0.1071, 0.9247], ["N", 0.4195, 0.454, 0.4948], ["Lu", 0.5702, 0.4904, 0.6201], ["Be", 0.3322, 0.3448, 0.6201], ["Lu", 0.0447, 0.8071, 0.6121], ["O", 0.7054, 0.2035, 0.616]]}, "definitions": "The barrier for holes is the channel's valence edge less the insulator's, and that for electrons is the insulator's conduction edge less the channel's. By our own rule, the glass's valence edge passes over one filled level for every 20 anions, which in oxides usually puts it 0.2 to 0.7 eV under the highest, and with nitrogen can put it further. Its conduction edge passes over up to as many empty levels that are spread over fewer than ten atoms.", "run_times": ["r²SCAN and HSE06 on the channel's crystal in our DFT code (8 atoms): 26 s on 16 vCPUs (Intel Xeon).", "melt, quench and vibrations of the glass with PET-MAD, 6 runs (121 atoms): 2,492 to 4,053 s each on 4 vCPUs (AMD EPYC).", "r²SCAN relaxation of the glass in our DFT code, 6 runs (121 atoms): 238 to 1,007 s each on 16 vCPUs (AMD EPYC, Intel Xeon).", "levels of the glass in our DFT code, once with HSE06 and twice with dielectric-dependent PBE0, 6 runs (121 atoms): 530 to 794 s each on 16 vCPUs (AMD EPYC, Intel Xeon).", "melt and quench of the insulator on the channel with PET-MAD, 10 runs (240 atoms): 681 to 1,576 s each on 16 vCPUs (AMD EPYC, Intel Xeon).", "r²SCAN relaxation of the stack in our DFT code, 10 runs (240 atoms): 135 to 484 s each on 16 vCPUs (AMD EPYC, Intel Xeon)."]}